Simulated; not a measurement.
{"formula": "YFe2In", "space_group": "Pmma", "property": "magnetocrystalline anisotropy and orbital moments", "method": {"name": "r²SCAN with spin–orbit coupling, in the projected form, by second variation, summed by tetrahedra, without the spins' canting", "program": "dft", "known_error": "On 20 ferromagnetic metals in our tests, given their measured structures and orders, it had the measured easy direction for 16 and the anisotropy constant within a factor of two for 10, but another order can reverse its sign. r²SCAN has no unique form for spins that can tilt. On 60 random magnets with small cells, in the DFT code but with smearing, older PAW data and coarser k-meshes, the spin–orbit part in its multicollinear form, which we trust less, differed from the projected form's by a median of 21%, and had the other sign for 6."}, "notes": ["These values belong to the calculated collinear order, which may well not be the real one, and another order would have others.", "The anisotropy field is 2K/M, the magnetic hardness is √(K/μ₀M²), and the bound on the energy product is for a coercivity as large as that field.", "The anisotropy is for 0 K, and includes the dipolar energy. We haven't tested the orbital moments against measurements.", "An element's sites are numbered as they come in the structure.", "The remaining notes are on the crystal's structure and ground state.", "r²SCAN puts the magnetic metals Cr, Fe and Co too low in energy beside many of their compounds, so one that has been made can seem unstable, most of all where that element is among its competing phases.", "r²SCAN can give a metal moments that are too large, or that the real one lacks, and can choose the wrong order."], "caution": "The crystal's structure or ground state is in some doubt; see the notes after the results.", "structure": {"cell": {"a": 5.081, "b": 4.051, "c": 7.317}, "sites": [["Y", "2e", 0.25, 0, 0.2988], ["Fe", "2b", 0, 0.5, 0], ["Fe", "2e", 0.25, 0, 0.9157], ["In", "2f", 0.25, 0.5, 0.6563]], "relaxed_in": "r²SCAN", "starting_structure": "a calculated one from the Open Quantum Materials Database"}, "values": {"anisotropy_constant_MJ_per_m3": 0.88, "anisotropy_energy_meV_per_magnetic_atom": 0.21, "easy_axis": "c", "hard_axis": "b", "direction_is_clear_of_the_k_point_error": true, "anisotropy_field_T": 3.2, "magnetic_hardness_parameter": 1.5, "bound_on_the_energy_product_kJ_per_m3": 98, "spin_magnetisation_T": 0.7, "orbital_moments_μB": {"spins along c": {"Y": -0.009, "Fe1": 0.05, "Fe2": 0.049, "In": 0.002}, "spins along a": {"Y": -0.006, "Fe1": 0.048, "Fe2": 0.055, "In": -0.003}}}, "ground_state": {"method": "r²SCAN", "program": "dft", "energy_above_hull_meV_per_atom": 82, "magnetic_order": "ferromagnetic", "kind_of_order_is_decided_in_this_method": false}, "notes_on_the_results": {"notes": ["Spin–orbit coupling is added to the collinear state by second variation. In r²SCAN the spin moments within atomic spheres are Y −0.17, Fe1 2.61, Fe2 2.65, In −0.05 μB.", "The easiest direction is c. Spins along a cost 0.207 meV per magnetic atom more, and along b, the hardest, 0.372. The barrier between the first two is K = 0.88 MJ/m³, to within about 0.02 from the k-points and how they are summed.", "In meV per magnetic atom, the energy along a less that along c is made of +0.303 from spin–orbit coupling in second variation with smearing, +0.003 from removing the smearing and −0.099 from the dipolar fields between the atoms (without a sample's shape). Half the change in each element's spin–orbit energy is Y −0.006, Fe +0.228, In +0.075. That splits what two elements cause together equally between them, and would add up to the first part if second order were exact.", "Orbital moments are means over a site's atoms, projected on orthogonalised (Löwdin) atomic orbitals, in second variation, and positive where parallel to the atom's spin.", "The dipolar part is summed over the spin density of the run without spin–orbit coupling. It leaves out each atom's field on itself, taking an atom to be all the points that lie nearest to it. With touching spheres as the atoms, it would be −0.098 meV per magnetic atom, in place of −0.099.", "In its projected form, r²SCAN sees the spin density only along the direction that is being tested, so a tilt of the spins away from that direction has no exchange field. Symmetry lets the spins cant when they lie along some of these directions. The projected form leaves out the energy of that canting, which can exceed the whole anisotropy, and reverse its sign.", "The finest k-mesh has 2,560 points. The directions' energies are summed on it by tetrahedra, which have no smearing but converge more slowly with the k-mesh. The density, the spin and orbital moments and the elements' shares have a Gaussian smearing of 0.1 eV. The PAW data and the cutoff, of 561 eV, are the defaults of the DFT code.", "The remaining notes are on the crystal's structure and ground state.", "The magnetic order is undecided, since the lowest states are too close to rank with confidence."]}, "run_times": {"this_property": ["r²SCAN single point (8 atoms, 320 k-points, spin-polarised): 43 s on 4 vCPUs (Intel Xeon).", "NumPy and SciPy, dipolar sum over the spin density: 6 s on 4 vCPUs (Intel Xeon).", "r²SCAN single point with force-theorem magnetic anisotropy, continued from the converged state (8 atoms, 320 k-points, 2,560-point k-mesh for the non-self-consistent bands, spin-polarised): 5.9 min on 4 vCPUs (Intel Xeon).", "Together these used 27 vCPU-minutes."]}}